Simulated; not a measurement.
{"formula": "SrCoNiSi2", "space_group": "I-4m2", "property": "orbital make-up of the electronic states", "method": {"name": "r²SCAN, with Löwdin's projections of the states", "program": "our DFT code", "known_error": "In our tests on 61 crystals, our DFT code and VASP agreed within 0.05 eV on a centre and 1 point on a share nine times in ten, but another choice of orbitals often changes a share by 10 to 60% of itself, and typically moves a centre by 0.1 eV, or by 0.3 for an early metal's d and 0.7 for a metal's p."}, "notes": ["Our DFT code projects the states on free atoms' orbitals, made orthogonal by Löwdin's method, and our own script averages over energy, so counts and shares are approximate.", "A shell's centre is the mean energy of the middle 80% of its filled states, over all its element's atoms, and its marks are the means around their 10% and 90% points. Its count includes its share of the bonds, so a formally empty shell has one too.", "Energies are from the Fermi level, and states are counted down to −12 eV, or −17 for Si 3p. A shell may have gaps between its marks, so its centre is a mean and needn't be a level. Weight in a distant band can pull a mark far out, and the centre too.", "Densities of states are of both spins, and are converged to about 5%, except beside narrow peaks and in dips. Those at the Fermi level are averaged over about 0.1 eV, so beside a steep edge they take in its tail.", "The rest of the states lies in shells that aren't named, such as most elements' outer s, or in no orbital, as between the atoms. Most metals' empty p shells aren't projected on, so their neighbours' counts and shares take in part of that weight.", "The empty d shell of Sr is projected on for the shares, and not for the counts.", "The d shell of Sr is wide enough to take in part of the neighbours' states, so its weight at the Fermi level can be too high.", "The remaining notes are on the crystal's structure and ground state.", "r²SCAN puts the magnetic metals Cr, Fe and Co too low in energy beside many of their compounds, so one that has been made can seem unstable, most of all where that element is among its competing phases.", "r²SCAN can give a metal moments that are too large, or that the real one lacks, and can choose the wrong order."], "values": {"filled_shells": {"Co 3d": {"electrons_per_atom": 8.0, "centre_eV": -2.16, "lower_mark_eV": -3.9, "upper_mark_eV": -0.8}, "Ni 3d": {"electrons_per_atom": 8.9, "centre_eV": -2.55, "lower_mark_eV": -3.9, "upper_mark_eV": -1.3}, "Si 3p": {"electrons_per_atom": 3.2, "centre_eV": -3.16, "lower_mark_eV": -5.3, "upper_mark_eV": -0.8}}, "states_at_the_fermi_level_per_eV_per_atom": 0.4, "mean_states_per_eV_per_atom_in_ranges_from_the_fermi_level": {"−1.5 to 0 eV": 0.66, "−0.3 to 0 eV": 0.37, "0 to 0.3 eV": 0.47, "0 to 1.5 eV": 0.49}, "shares_at_the_fermi_level_percent": {"Si 3p": 30, "Co 3d": 26, "Sr 4d": 16, "Ni 3d": 15, "the rest": 13}, "states_at_the_fermi_level_per_eV_per_atom_of_its_element": {"Sr 4d": 0.32, "Co 3d": 0.52, "Ni 3d": 0.31, "Si 3p": 0.3}}, "structure": {"cell": {"a": 4.015, "c": 10.377}, "sites": [["Sr", "2a", 0, 0, 0], ["Co", "2c", 0, 0.5, 0.25], ["Ni", "2d", 0, 0.5, 0.75], ["Si", "4e", 0, 0, 0.3545]], "relaxed_in": "r²SCAN", "starting_structure": "a calculated one from the Alexandria database"}, "ground_state": {"method": "r²SCAN", "program": "our DFT code", "energy_above_hull_meV_per_atom": 15, "magnetic_order": "antiferromagnetic"}, "notes_on_the_results": {"notes": ["Within 1.5 eV of the Fermi level the density of states, per eV and atom and averaged over about 0.1 eV, is highest (1.05) at −0.95 eV. Within 1.5 eV of the Fermi level it is lowest (0.33) at the upper end of that range."]}, "run_times": {"this_property": ["Our DFT code, r²SCAN single point with density of states, 2 runs (10 atoms, 324 k-points, 1,792-point k-mesh for the density of states, spin-polarised): 34 to 46 s each on 16 vCPUs (AMD EPYC).", "Of these, the runs added for the analysis of the shells (methods run: r²SCAN) used 9.1 vCPU-minutes.", "Of these, the runs added for the analysis of the Fermi level (methods run: r²SCAN) used 12 vCPU-minutes.", "A calculation may also rest on runs that weren't added for it."]}}